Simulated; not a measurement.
{"formula": "YHfGe4", "space_group": "Amm2", "property": "relaxed structure and formation energy", "method": {"name": "r²SCAN", "program": "dft", "known_error": "On alloys and other crystals with few anions or none in our tests, it missed measured formation enthalpies by 0.05 eV per atom and volumes by 1.5% on average. Its competing phases and elements may have used any of our builds. Put on one zero, their energies agreed within 0.13 meV per atom in nine of ten, but about one magnetic run in fifty ended in another state."}, "notes": ["A learned potential took the relaxation's first steps, and DFT finished it. No distortion of lower symmetry was looked for, except any that an order of spins or orbitals brings, so the crystal may be unstable against one.", "The values with spin–orbit coupling rest on a further run, with no atom moved. All the others leave it out.", "The hull is built from a list of measured and predicted phases of these elements, in the same method. Most of those were relaxed by a learned potential and then loosely by DFT, which in a few left the potential's cell as it was.", "In our tests the cohesive energies of 22 transition metals missed by 0.4 eV per atom on average, and a compound carries its elements' errors in proportion.", "The states at the Fermi level are averaged over about 0.1 eV.", "A label such as Ge1 counts that element's sites, in the structure's order.", "The formation energy is relative to hcp Y (ferromagnetic in r²SCAN, unlike the real metal; the moments lower that metal by about 40 meV per Y atom), hcp Hf and diamond Ge.", "Our list of phases has no other structure of this formula, so none was compared."], "values": {"formation_energy_eV_per_atom": -0.583, "energy_above_hull_meV_per_atom": 1, "cohesive_energy_eV_per_atom": 4.92, "band_gap_eV": 0.0, "states_at_fermi_level_per_eV_per_atom": 0.25, "unenhanced_sommerfeld_coefficient_mJ_per_K2_per_mol_of_atoms": 0.59, "density_g_per_cm3": 7.91, "volume_Å3_per_atom": 19.51, "magnetic_order": "none", "formation_energy_with_spin_orbit_eV_per_atom": -0.582, "band_gap_with_spin_orbit_eV": 0.0, "states_at_fermi_level_with_spin_orbit_per_eV_per_atom": 0.25, "dimensions_of_bonding": 3, "is_polar": true, "nearest_neighbours_Å": {"Ge–Ge": 2.52, "Hf–Ge": 2.8, "Y–Ge": 2.92}, "neighbours": {"Y": "10 Ge at 2.92 to 3.35 Å", "Hf": "10 Ge at 2.80 to 3.05 Å", "Ge1": "4 Ge at 2.71 Å, 2 Hf at 2.90 Å and 2 Y at 3.04 Å", "Ge2": "2 Ge at 2.52 Å (98° apart), 4 Hf at 2.80 Å and 2 Y at 3.35 Å", "Ge3": "2 Ge at 2.52 Å (98° apart), 4 Y at 2.92 Å and 2 Hf at 3.05 Å", "Ge4": "4 Ge at 2.71 Å, 2 Hf at 2.89 Å and 2 Y at 3.05 Å"}, "shortest_distances_of_other_pairs_Å": {"Y–Y": 3.79, "Hf–Hf": 3.79, "Y–Hf": 3.92}, "lowest_mixture_of_other_formulas": [{"formula": "HfGe2", "space_group": "Cmcm", "share_of_atoms": 0.5, "formation_energy_eV_per_atom": -0.479, "structure_is_from": "the Materials Project"}, {"formula": "Y3Ge5", "space_group": "Fdd2", "share_of_atoms": 0.444, "formation_energy_eV_per_atom": -0.774, "structure_is_from": "the Materials Project"}, {"formula": "Ge", "share_of_atoms": 0.056}], "energy_above_that_mixture_meV_per_atom": 1}, "structure": {"cell": {"a": 3.795, "b": 3.873, "c": 15.929}, "sites": [["Y", "2a", 0, 0, 0], ["Hf", "2b", 0.5, 0, 0.2153], ["Ge", "2a", 0, 0, 0.3533], ["Ge", "2a", 0, 0, 0.6716], ["Ge", "2b", 0.5, 0, 0.5674], ["Ge", "2b", 0.5, 0, 0.85]], "relaxed_in": "r²SCAN", "before_relaxation": {"source": "a guess, made by putting other elements into another crystal's structure, and relaxing or resizing it with learned potentials", "space_group": "Amm2", "cell": {"a": 3.82, "b": 3.901, "c": 15.632}, "sites": [["Y", "2a", 0, 0, 0], ["Hf", "2b", 0.5, 0, 0.2122], ["Ge", "2a", 0, 0, 0.3504], ["Ge", "2a", 0, 0, 0.6698], ["Ge", "2b", 0.5, 0, 0.5635], ["Ge", "2b", 0.5, 0, 0.8485]]}}, "notes_on_the_results": {"notes": ["The relaxed crystal is itself among the listed phases, one built by analogy with a form of ScHfGe₄.", "No lower state came from starting with parallel or opposed spins."]}, "run_times": {"relaxation_and_ground_state": ["The learned potential PET-MAD, first guess at the structure, which DFT may not use (6 atoms): 16 s on 4 vCPUs (AMD EPYC).", "r²SCAN single point, 11 runs: from 6 s (6 atoms, 270 k-points, light settings) to 41 s (12 atoms, 160 k-points, spin-polarised, light settings) on 4 vCPUs (AMD EPYC), summing to 2.9 min.", "r²SCAN single point, 2 runs (12 atoms, spin-polarised, light settings): 18 s (168 k-points) and 19 s (192 k-points) on 16 vCPUs (AMD EPYC).", "r²SCAN relaxation (6 atoms, 320 k-points, 7 steps): 27 s on 4 vCPUs (AMD EPYC).", "r²SCAN relaxation (6 atoms, 800 k-points, 5 steps): 13 s on 16 vCPUs (AMD EPYC).", "r²SCAN single point with band energies (6 atoms, 384 k-points, bands at 302 k-points): 15 s on 16 vCPUs (AMD EPYC).", "r²SCAN single point with density of states (6 atoms, 160 k-points, 1,280-point k-mesh for the density of states): 26 s on 4 vCPUs (AMD EPYC).", "r²SCAN+SOC single point with density of states (6 atoms, 160 k-points, 1,280-point k-mesh for the density of states): 29 s on 16 vCPUs (AMD EPYC).", "Together these used 41 vCPU-minutes."]}}